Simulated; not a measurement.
{"formula": "Ca3Al2Si3O12", "space_group": "Ia-3d", "property": "the elastic constants, and the bulk, shear and Young's moduli", "method": {"name": "small strains, starting from the crystal as relaxed in rVV10", "program": "VASP 6.6.1", "run_in": "rVV10", "as_run": ["VASP strained the relaxed crystal, in rVV10."], "in_general": "The cell is strained slightly along each independent direction, its atoms are relaxed, and the elastic constants are read from the stresses, in the ground state's own method and magnetic order. The moduli are Hill's means for a dense polycrystal at 0 K. They say how a perfect crystal gives at first, and nothing of when it yields or breaks. Our DFT code, VASP or ABINIT gives the forces and stresses, and our own scripts fit the constants to them. Outside our DFT code they also relax the atoms, and they correct VASP's stress for its cutoff."}, "notes": ["VASP strained the relaxed crystal, in rVV10."], "values": {"bulk_modulus_in_GPa": 158, "shear_modulus_in_GPa": 99, "Young's_modulus_in_GPa": 247}, "structure": {"cell": {"a": 11.96}, "sites": [["Ca", "24c", 0.125, 0, 0.25], ["Al", "16a", 0, 0, 0], ["Si", "24d", 0.375, 0, 0.25], ["O", "96h", 0.0379, 0.0457, 0.6513]], "relaxed_in": "rVV10", "starting_structure": "a measured one from the Crystallography Open Database"}, "notes_on_the_results": {"notes": ["Elastic constants in GPa (atoms relaxed under strains of about 1%): C₁₁ = 299, C₁₂ = 87.6, C₄₄ = 95.5.", "A polycrystal, by Hill's mean: bulk modulus 158 GPa, shear modulus 99.4 GPa, Young's modulus 247 GPa, Poisson's ratio 0.24."]}, "run_times": {"this_calculation": ["The learned potential PET-OMat, finite-difference Hessian to precondition DFT's relaxation, 2 runs (80 atoms): 24 s each on 4 vCPUs (AMD EPYC).", "VASP, rVV10 relaxation in a fixed cell for the elastic constants, 2 runs (80 atoms, 3×3×3 k-mesh, 3 steps): 22 to 25 min each on 32 vCPUs.", "Together these used 25 vCPU-hours."]}}